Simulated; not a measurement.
{"formula": "C14H13Cl2NO4", "space_group": "P-1", "property": "electric field gradients and quadrupole couplings", "method": {"name": "r²SCAN+rVV10", "program": "dft", "known_error": "In our tests on 74 crystals, 83 quadrupole couplings of various elements lay typically 10% from the measured ones, and within 25% four times in five, though small ones can be far off."}, "notes": ["The gradients are for atoms at rest. Vzz is the tensor's principal value of largest size. A coupling is the size of eQVzz/h, for the isotope's tabulated quadrupole moment Q (Stone, IAEA, INDC(NDS)-0833, 2021). A site's number counts its element's sites in the structure's order.", "Our tests had no ²H, and no ¹⁴N in a molecule. Where water or a CH₃, NH₃ or NH₄ group turns, a measured coupling is an average, and can be far smaller.", "The remaining notes are on the crystal's structure and ground state.", "In a crystal of molecules, the gap in r²SCAN+rVV10 was typically 35 to 45% narrower than by G₀W₀ in our tests."], "caution": "Some of these results are doubtful; see the notes after them.", "structure": {"cell": {"a": 8.94, "b": 9.251, "c": 9.235, "alpha": 80.77, "beta": 84.85, "gamma": 66.64}, "sites": [["C", "2i", -0.0223, 0.2819, 0.0524], ["C", "2i", 0.0265, 0.033, 0.2075], ["C", "2i", 0.0741, 0.1223, 0.0911], ["C", "2i", 0.0936, 0.5116, 0.3533], ["C", "2i", 0.1222, 0.8962, 0.7207], ["C", "2i", 0.1682, 0.6506, 0.8712], ["C", "2i", 0.1765, 0.358, 0.3457], ["C", "2i", 0.191, 0.5751, 0.4304], ["C", "2i", 0.2275, 0.7382, 0.7603], ["C", "2i", 0.3373, 0.3052, 0.4178], ["C", "2i", 0.3934, 0.6639, 0.6939], ["C", "2i", 0.4881, 0.8644, 0.7775], ["C", "2i", 0.5019, 0.1155, 0.7596], ["C", "2i", 0.4735, 0.2768, 0.2994], ["H", "2i", -0.0244, 0.5867, 0.3085], ["H", "2i", 0.0152, 0.3548, 0.9654], ["H", "2i", 0.1022, 0.9095, 0.2422], ["H", "2i", 0.1251, 0.641, 0.52], ["H", "2i", 0.1434, 0.2807, 0.2904], ["H", "2i", 0.1875, 0.067, 0.0309], ["H", "2i", 0.3244, 0.607, 0.2654], ["H", "2i", 0.3651, 0.1983, 0.4979], ["H", "2i", 0.3703, 0.1814, 0.7549], ["H", "2i", 0.4038, 0.6049, 0.5985], ["H", "2i", 0.4347, 0.8198, 0.311], ["H", "2i", 0.4924, 0.605, 0.897], ["H", "2i", 0.4601, 0.9081, 0.1274], ["O", "2i", 0.2515, 0.6751, 0.3361], ["O", "2i", 0.3216, 0.434, 0.4922], ["O", "2i", 0.4158, 0.8811, 0.8952], ["O", "2i", 0.4561, 0.0318, 0.2994], ["N", "2i", 0.4713, 0.4216, 0.2067], ["Cl", "2i", 0.1802, 1.0103, 0.5761], ["Cl", "2i", 0.2781, 0.4467, 0.9136]], "relaxed_in": "r²SCAN+rVV10", "starting_structure": "a measured one from the Crystallography Open Database"}, "values": {"sites": {"C1": {"Vzz_1e21_V_per_m2": 2.48, "asymmetry": 0.33}, "C2": {"Vzz_1e21_V_per_m2": 2.92, "asymmetry": 0.43}, "C3": {"Vzz_1e21_V_per_m2": 3.14, "asymmetry": 0.04}, "C4": {"Vzz_1e21_V_per_m2": 2.62, "asymmetry": 0.55}, "C5": {"Vzz_1e21_V_per_m2": -3.39, "asymmetry": 0.76}, "C6": {"Vzz_1e21_V_per_m2": -3.37, "asymmetry": 0.88}, "C7": {"Vzz_1e21_V_per_m2": 2.52, "asymmetry": 0.67}, "C8": {"Vzz_1e21_V_per_m2": -3.76, "asymmetry": 0.78}, "C9": {"Vzz_1e21_V_per_m2": 1.42, "asymmetry": 0.3}, "C10": {"Vzz_1e21_V_per_m2": 3.41, "asymmetry": 0.49}, "C11": {"Vzz_1e21_V_per_m2": 2.37, "asymmetry": 0.75}, "C12": {"Vzz_1e21_V_per_m2": 3.22, "asymmetry": 0.98}, "C13": {"Vzz_1e21_V_per_m2": 5.33, "asymmetry": 0.12}, "C14": {"Vzz_1e21_V_per_m2": 2.14, "asymmetry": 0.11}, "H1": {"Vzz_1e21_V_per_m2": 2.94, "asymmetry": 0.04, "isotope": "2H", "quadrupole_coupling_size_MHz": 0.203, "highest_NQR_line_MHz": 0.154}, "H2": {"Vzz_1e21_V_per_m2": 2.9, "asymmetry": 0.07, "isotope": "2H", "quadrupole_coupling_size_MHz": 0.201, "highest_NQR_line_MHz": 0.154}, "H3": {"Vzz_1e21_V_per_m2": 2.65, "asymmetry": 0.08, "isotope": "2H", "quadrupole_coupling_size_MHz": 0.183, "highest_NQR_line_MHz": 0.141}, "H4": {"Vzz_1e21_V_per_m2": 2.65, "asymmetry": 0.03, "isotope": "2H", "quadrupole_coupling_size_MHz": 0.183, "highest_NQR_line_MHz": 0.139}, "H5": {"Vzz_1e21_V_per_m2": 2.9, "asymmetry": 0.04, "isotope": "2H", "quadrupole_coupling_size_MHz": 0.2, "highest_NQR_line_MHz": 0.152}, "H6": {"Vzz_1e21_V_per_m2": 2.79, "asymmetry": 0.06, "isotope": "2H", "quadrupole_coupling_size_MHz": 0.192, "highest_NQR_line_MHz": 0.147}, "H7": {"Vzz_1e21_V_per_m2": 3.09, "asymmetry": 0.18, "isotope": "2H", "quadrupole_coupling_size_MHz": 0.213, "highest_NQR_line_MHz": 0.17}, "H8": {"Vzz_1e21_V_per_m2": 2.68, "asymmetry": 0.05, "isotope": "2H", "quadrupole_coupling_size_MHz": 0.185, "highest_NQR_line_MHz": 0.141}, "H9": {"Vzz_1e21_V_per_m2": 2.75, "asymmetry": 0.1, "isotope": "2H", "quadrupole_coupling_size_MHz": 0.19, "highest_NQR_line_MHz": 0.147}, "H10": {"Vzz_1e21_V_per_m2": 2.66, "asymmetry": 0.08, "isotope": "2H", "quadrupole_coupling_size_MHz": 0.184, "highest_NQR_line_MHz": 0.142}, "H11": {"Vzz_1e21_V_per_m2": 2.69, "asymmetry": 0.09, "isotope": "2H", "quadrupole_coupling_size_MHz": 0.186, "highest_NQR_line_MHz": 0.144}, "H12": {"Vzz_1e21_V_per_m2": 3.42, "asymmetry": 0.01, "isotope": "2H", "quadrupole_coupling_size_MHz": 0.236, "highest_NQR_line_MHz": 0.178}, "H13": {"Vzz_1e21_V_per_m2": 2.67, "asymmetry": 0.1, "isotope": "2H", "quadrupole_coupling_size_MHz": 0.184, "highest_NQR_line_MHz": 0.143}, "O1": {"Vzz_1e21_V_per_m2": 15.3, "asymmetry": 0.95, "isotope": "17O", "quadrupole_coupling_size_MHz": 9.5, "highest_NQR_line_MHz": 2.53}, "O2": {"Vzz_1e21_V_per_m2": 17.8, "asymmetry": 0.98, "isotope": "17O", "quadrupole_coupling_size_MHz": 11.0, "highest_NQR_line_MHz": 2.92}, "O3": {"Vzz_1e21_V_per_m2": -14.1, "asymmetry": 0.06, "isotope": "17O", "quadrupole_coupling_size_MHz": 8.7, "highest_NQR_line_MHz": 2.61}, "O4": {"Vzz_1e21_V_per_m2": 15.3, "asymmetry": 0.35, "isotope": "17O", "quadrupole_coupling_size_MHz": 9.47, "highest_NQR_line_MHz": 2.78}, "N": {"Vzz_1e21_V_per_m2": -7.06, "asymmetry": 0.72, "isotope": "14N", "quadrupole_coupling_size_MHz": 3.49, "highest_NQR_line_MHz": 3.25}, "Cl1": {"Vzz_1e21_V_per_m2": 35.0, "asymmetry": 0.14, "Vzz_axis": "towards a neighbouring C", "isotope": "35Cl", "quadrupole_coupling_size_MHz": 69.1, "highest_NQR_line_MHz": 34.7}, "Cl2": {"Vzz_1e21_V_per_m2": 35.2, "asymmetry": 0.16, "Vzz_axis": "towards a neighbouring C", "isotope": "35Cl", "quadrupole_coupling_size_MHz": 69.6, "highest_NQR_line_MHz": 35.0}}}, "ground_state": {"method": "r²SCAN+rVV10", "program": "dft", "energy_above_hull_meV_per_atom": 334, "magnetic_order": "none"}, "notes_on_the_results": {"notes": ["By Löwdin's projections, Cl1's p orbital along the axis of Vzz holds 1.27 electrons, and the two across it 1.93 each on average; Cl2's p orbital along the axis of Vzz holds 1.28 electrons, and the two across it 1.93 each on average. These counts move charge from anions to cations, so they compare only between sites with like neighbours, and to about 0.03 electron. In our tests such counts followed large changes of a gradient, but not always those of about 10%.", "Where the asymmetry is near 1, Vzz's sign and axis say little.", "The remaining notes are on the crystal's structure and ground state.", "The crystal's relaxation moved far from the starting structure.", "Its volume ends 7% smaller than in the measured structure from which it began. The calculation leaves out thermal and zero-point expansion."]}, "run_times": {"this_property": ["r²SCAN+rVV10 single point with electric field gradients (68 atoms, 64 k-points): 37 s on 16 vCPUs (Intel Xeon).", "r²SCAN+rVV10 single point (68 atoms, 64 k-points): 94 s on 16 vCPUs (Intel Xeon).", "Together these used 35 vCPU-minutes."]}}